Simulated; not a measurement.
{"formula": "CoVO3", "space_group": "P-1", "property": "Bader charges", "method": {"name": "r²SCAN+U (U = 2.3 eV on Co and 1 eV on V), with Bader's analysis of the density", "program": "our DFT code", "known_error": "In our tests on over 100 crystals, our DFT code's and VASP's mean charges of an element differed by 0.01 e in the median, and by about 0.3 e at most, in perchlorates, where our DFT code's match a calculation with all the electrons."}, "notes": ["Sites are numbered by element in the order of the structure's list, and are given only where an element's atoms differ by 0.05 e or more.", "A Bader charge is not an oxidation state: in a salt it's usually smaller, and in an alloy it also counts how the atoms share the space.", "Our own script averages the atoms' charges, and gives any maximum of the density on a bond between two like atoms of a non-metal or metalloid to those atoms.", "The remaining notes are on the crystal's structure and ground state.", "In our tests on oxides, the gap in r²SCAN with a U missed measured ones by 0.5 eV on average, and was about as often too wide as too narrow.", "r²SCAN+U can choose the wrong magnetic order, or give one to a crystal that really has none."], "values": {"mean_charges_e": {"Co": 1.44, "V": 2.18, "O": -1.21}, "charges_of_unlike_sites_e": {"O1": -1.17, "O2": -1.21, "O3": -1.24}, "mean_basin_volumes_Å3": {"Co": 9.0, "V": 7.0, "O": 11.4}}, "structure": {"cell": {"a": 4.921, "b": 5.04, "c": 5.415, "alpha": 62.44, "beta": 89.76, "gamma": 61.57}, "sites": [["Co", "2i", 0.1501, 0.2126, 0.4295], ["V", "2i", 0.3553, 0.7841, 0.0524], ["O", "2i", 0.0738, 0.7111, 0.2341], ["O", "2i", 0.2696, 0.6685, 0.7652], ["O", "2i", 0.4648, 0.9857, 0.2386]], "relaxed_in": "r²SCAN+U (U = 2.3 eV on Co and 1 eV on V)", "starting_structure": "a calculated one from the Materials Project"}, "ground_state": {"method": "r²SCAN+U", "program": "our DFT code", "energy_above_hull_meV_per_atom": 15, "magnetic_order": "antiferromagnetic"}, "notes_on_the_results": {"notes": ["The remaining notes are on the crystal's structure and ground state.", "The crystal's relaxation began in space group P1 with 10 atoms in the primitive cell, and ended within 0.03 Å of the higher symmetry of space group P-1."]}, "run_times": {"this_property": ["Our DFT code, r²SCAN+U single point with Bader charges (20 atoms, 224 k-points, spin-polarised): 48 s on 16 vCPUs (AMD EPYC)."]}}